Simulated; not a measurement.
{"formula": "InAs", "space_group": "P6_3mc", "property": "phonon-limited carrier mobility", "of": {"carriers": "holes"}, "method": {"name": "An attempt at the Boltzmann equation with all phonons and electron–phonon matrix elements in PBEsol at the structure given", "program": "ABINIT 10.8.3"}, "caution": "Some of these results are doubtful; see the notes after them.", "values": {"drift_mobility_300K_cm2_per_V_s": null}, "structure": {"cell": {"a": 4.291, "c": 7.054}, "sites": [["In", "2b", "1/3", "2/3", 0], ["As", "2b", "1/3", "2/3", 0.3742]], "relaxed_in": "r²SCAN+rVV10", "starting_structure": "a calculated one from the Open Quantum Materials Database"}, "ground_state": {"method": "r²SCAN+rVV10", "program": "our DFT code", "energy_above_hull_meV_per_atom": 7, "magnetic_order": "none"}, "notes_on_the_results": {"notes": ["No value is given, since we calculate the scattering in PBEsol, in which this crystal's valence and conduction bands overlap or lie under 0.1 eV apart, or else meet once spin–orbit coupling is added.", "The remaining notes are on the crystal's structure and ground state.", "The crystal lies 7 meV per atom above another structure of this formula, a measured one (COD 1537448) in space group F-43m.", "In r²SCAN+rVV10, a gap as narrow as this crystal's is often half the real one, or less."], "on_the_method": {"known_error": "It leaves out defects, dopants, polarons and two-phonon scattering, and our tests, in which ten mobilities came out 0.7 to 3.2 times those measured, had no run that failed a check, as this one did."}}, "run_times": {"this_property": ["ABINIT, PBEsol search for band valleys with its ground state (4 atoms): 30 s on 32 vCPUs (Intel Xeon)."]}}